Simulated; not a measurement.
{"formula": "CaAg2F5", "space_group": "Pbcn", "property": "electric field gradients and quadrupole couplings", "method": {"name": "r²SCAN", "program": "dft", "known_error": "In our tests on 74 crystals, none a known magnet or with a U, 83 quadrupole couplings lay typically 10% from the measured ones, but small ones can be far off, and in four salts with nearly degenerate d orbitals Fe's Mössbauer splittings were mostly 1.6 to 3 times too large."}, "notes": ["The gradients are for atoms at rest. Vzz is the tensor's principal value of largest size. A coupling is the size of eQVzz/h, for the isotope's tabulated quadrupole moment Q (Stone, IAEA, INDC(NDS)-0833, 2021). A site's number counts its element's sites in the structure's order.", "The gradients are those of the magnetic state, whose order, uneven filling of the orbitals or slight distortion can give a site a gradient or an asymmetry that the structure's symmetry forbids. Where it makes a site's atoms differ, the largest is given. An NQR line leaves out the hyperfine field of that order, which would split it.", "The remaining notes are on the crystal's structure and ground state.", "Without a U, r²SCAN can turn an insulating oxide or halide with moments into a metal.", "r²SCAN can give a metal moments that are too large, or that the real one lacks, and can choose the wrong order."], "caution": "Some of these results are doubtful; see the notes after them.", "structure": {"cell": {"a": 8.19, "b": 11.057, "c": 5.487}, "sites": [["Ag", "8d", 0.1637, 0.1152, 0.0886], ["Ca", "4c", 0, 0.403, 0.25], ["F", "4c", 0, -0.0219, 0.25], ["F", "8d", 0.157, 0.4604, 0.9346], ["F", "8d", 0.1733, 0.263, 0.3848]], "relaxed_in": "r²SCAN", "starting_structure": "a calculated one from the Alexandria database"}, "values": {"sites": {"Ag": {"Vzz_1e21_V_per_m2": 6.46, "asymmetry": 0.72}, "Ca": {"Vzz_1e21_V_per_m2": 1.7, "asymmetry": 0.51, "Vzz_axis": "at 71° to its shortest bond (to F)", "isotope": "43Ca", "quadrupole_coupling_size_MHz": 1.68, "highest_NQR_line_MHz": 0.35}, "F1": {"Vzz_1e21_V_per_m2": -4.88, "asymmetry": 0.79}, "F2": {"Vzz_1e21_V_per_m2": 2.39, "asymmetry": 0.98}, "F3": {"Vzz_1e21_V_per_m2": 12.0, "asymmetry": 0.19}}}, "ground_state": {"method": "r²SCAN", "program": "dft", "energy_above_hull_meV_per_atom": 125, "magnetic_order": "ferromagnetic"}, "notes_on_the_results": {"notes": ["At Ag, F1, F2 and F3, a coarser mesh of k-points may change the gradient by up to a quarter, or by 0.04 × 10²¹ V/m² where it is small.", "Where the asymmetry is near 1, Vzz's sign and axis say little."]}, "run_times": {"this_property": ["r²SCAN single point with electric field gradients, 2 runs (32 atoms, spin-polarised): 75 s (108 k-points) and 3.0 min (210 k-points) on 16 vCPUs (Intel Xeon)."]}}